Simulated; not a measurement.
{"formula": "ZrPdSi", "space_group": "P2_1/m", "property": "relaxed structure and formation energy", "method": {"name": "r²SCAN", "program": "dft", "known_error": "On alloys and other crystals with few anions or none in our tests, it missed measured formation enthalpies by 0.05 eV per atom and volumes by 1.5% on average. Its competing phases and elements may have used any of our builds. Put on one zero, their energies agreed within 0.13 meV per atom in nine of ten, but about one magnetic run in fifty ended in another state."}, "notes": ["A learned potential took the relaxation's first steps, and DFT finished it. No distortion of lower symmetry was looked for, except any that an order of spins or orbitals brings, so the crystal may be unstable against one.", "The hull is built from a list of measured and predicted phases of these elements, in the same method. Most of those were relaxed by a learned potential and then loosely by DFT, which in a few left the potential's cell as it was.", "In our tests the cohesive energies of 22 transition metals missed by 0.4 eV per atom on average, and a compound carries its elements' errors in proportion.", "The states at the Fermi level are averaged over about 0.1 eV.", "A label such as Zr1 counts that element's sites, in the structure's order.", "The formation energy is relative to ω-Zr (lower in r²SCAN than its usual form), fcc Pd (ferromagnetic in r²SCAN, unlike the real metal; the moments lower that metal by about 10 meV per Pd atom) and diamond Si."], "values": {"formation_energy_eV_per_atom": -1.033, "energy_above_hull_meV_per_atom": 9, "cohesive_energy_eV_per_atom": 5.85, "band_gap_eV": 0.0, "states_at_fermi_level_per_eV_per_atom": 0.29, "unenhanced_sommerfeld_coefficient_mJ_per_K2_per_mol_of_atoms": 0.69, "density_g_per_cm3": 7.61, "volume_Å3_per_atom": 16.43, "magnetic_order": "none", "dimensions_of_bonding": 3, "is_polar": false, "nearest_neighbours_Å": {"Pd–Si": 2.48, "Zr–Si": 2.75}, "neighbours": {"Zr1": "5 Si (1 at 2.75, 2 at 2.80 and 2 at 2.82 Å), 7 Pd (3 at 2.94, 2 at 3.02 and 2 at 3.16 Å) and 3 Zr (1 at 3.42, 1 at 3.44 and 1 at 3.49 Å)", "Zr2": "5 Si (2 at 2.77, 1 at 2.79 and 2 at 2.80 Å), 5 Pd (2 at 2.98, 2 at 3.07 and 1 at 3.13 Å) and 5 Zr at 3.40 to 3.51 Å", "Zr3": "5 Si (1 at 2.76, 2 at 2.80 and 2 at 2.81 Å), 6 Pd at 2.98 to 3.22 Å and 4 Zr (2 at 3.36, 1 at 3.44 and 1 at 3.51 Å)", "Pd1": "4 Si (1 at 2.50, 1 at 2.53 and 2 at 2.56 Å), 3 Pd (1 at 2.79 and 2 at 2.84 Å) and 5 Zr (2 at 2.98 and 3 at 3.02 Å) [distorted cuboctahedron]", "Pd2": "4 Si (2 at 2.50, 1 at 2.52 and 1 at 2.60 Å), 2 Pd at 2.90 Å and 6 Zr (3 at 2.94, 2 at 3.07 and 1 at 3.13 Å) [distorted cuboctahedron]", "Pd3": "4 Si (1 at 2.48, 2 at 2.53 and 1 at 2.54 Å), 1 Pd at 2.79 Å and 7 Zr at 2.98 to 3.22 Å", "Si1": "5 Pd (3 at 2.53 and 2 at 2.56 Å) and 4 Zr (1 at 2.75, 1 at 2.76 and 2 at 2.80 Å)", "Si2": "3 Pd (1 at 2.48, 1 at 2.50 and 1 at 2.52 Å) and 6 Zr (4 at 2.80 and 2 at 2.81 Å)", "Si3": "4 Pd (2 at 2.50, 1 at 2.54 and 1 at 2.60 Å) and 5 Zr (2 at 2.77, 1 at 2.79 and 2 at 2.82 Å)"}, "shortest_distances_of_other_pairs_Å": {"Si–Si": 3.76}, "lowest_mixture_of_other_formulas": [{"formula": "Zr3Pd4Si4", "space_group": "Immm", "share_of_atoms": 0.524, "formation_energy_eV_per_atom": -0.937, "structure_is_from": "Alexandria"}, {"formula": "ZrSi", "space_group": "Cmcm", "share_of_atoms": 0.286, "formation_energy_eV_per_atom": -0.98, "structure_is_from": "the Materials Project"}, {"formula": "ZrPd3", "space_group": "P6_3/mmc", "share_of_atoms": 0.191, "formation_energy_eV_per_atom": -0.847, "structure_is_from": "the Materials Project"}], "energy_above_that_mixture_meV_per_atom": -101}, "structure": {"cell": {"a": 6.625, "b": 3.93, "c": 11.355, "beta": 90.09}, "sites": [["Zr", "2e", 0.022, 0.25, 0.2078], ["Zr", "2e", 0.5269, 0.25, 0.1214], ["Zr", "2e", 0.6554, 0.25, 0.4217], ["Pd", "2e", 0.0074, 0.25, 0.5905], ["Pd", "2e", 0.1451, 0.25, 0.959], ["Pd", "2e", 0.6352, 0.25, 0.7051], ["Si", "2e", 0.2396, 0.25, 0.414], ["Si", "2e", 0.2693, 0.25, 0.7495], ["Si", "2e", 0.7598, 0.25, 0.9169]], "relaxed_in": "r²SCAN", "before_relaxation": {"source": "a calculated one from the Alexandria database", "space_group": "P2_1/m", "cell": {"a": 6.664, "b": 3.941, "c": 11.424, "beta": 90.11}, "sites": [["Zr", "2e", 0.0228, 0.25, 0.2083], ["Zr", "2e", 0.5283, 0.25, 0.121], ["Zr", "2e", 0.6546, 0.25, 0.4213], ["Pd", "2e", 0.0077, 0.25, 0.5904], ["Pd", "2e", 0.1461, 0.25, 0.9596], ["Pd", "2e", 0.6347, 0.25, 0.7048], ["Si", "2e", 0.2404, 0.25, 0.4143], ["Si", "2e", 0.2689, 0.25, 0.7497], ["Si", "2e", 0.7592, 0.25, 0.916]]}}, "notes_on_the_results": {"notes": ["The crystal lies 9 meV per atom above another structure of this formula, one from the Materials Project in space group Pnma. That structure has a formation energy of −1.042 eV per atom and 16.4 Å³ per atom, and is listed with 12 atoms in its primitive cell. On its own mesh of k-points, that structure's gap is zero in r²SCAN. The Materials Project or the COD lists a sample in that space group.", "No lower state came from starting with parallel spins.", "It has no gap, as the valence and conduction bands overlap, by at least 0.51 eV."]}, "run_times": {"relaxation_and_ground_state": ["The learned potential PET-MAD, first guess at the structure, which DFT may not use (18 atoms): 11 s on 4 vCPUs (Intel Xeon).", "r²SCAN single point (18 atoms, 30 k-points, spin-polarised): 20 s on 4 vCPUs (AMD EPYC).", "r²SCAN single point, 4 runs (18 atoms): from 8 s (135 k-points, light settings) to 20 s (324 k-points) on 16 vCPUs (AMD EPYC), summing to 60 s.", "r²SCAN relaxation (18 atoms, 144 k-points, 5 steps): 19 s on 16 vCPUs (AMD EPYC).", "r²SCAN single point with band energies, 3 runs (18 atoms, 150 k-points): from 8 s (bands at 15 k-points) to 23 s (bands at 211 k-points) on 16 vCPUs (AMD EPYC), summing to 44 s.", "Together these used 35 vCPU-minutes."]}}